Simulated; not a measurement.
{"formula": "C6H12Li2O12S2", "space_group": "P-1", "property": "band gap", "method": {"name": "HSE06, without phonons or spin–orbit coupling, but for the values that name the coupling", "program": "dft"}, "notes": ["Coordinates of k are in the reciprocal axes of the conventional cell."], "values": {"band_gap_eV": 4.3, "gap_type": "indirect", "valence_top_at": "zone-boundary point k = (0.5, 0.5, 0)", "conduction_bottom_at": "zone-boundary point k = (0, 0.5, 0)", "least_direct_gap_eV": 4.37, "least_direct_gap_at": "zone-boundary point k = (0, 0.5, 0.5)", "band_gap_with_spin_orbit_eV": 4.3}, "structure": {"cell": {"a": 6.196, "b": 7.092, "c": 8.088, "alpha": 72.7, "beta": 69.34, "gamma": 66.55}, "sites": [["Li", "2i", 0.1975, 0.318, 0.0997], ["H", "2i", 0.0928, 0.0071, 0.3101], ["H", "2i", 0.1787, 0.0953, 0.4203], ["H", "2i", 0.2849, 0.6739, 0.8733], ["H", "2i", 0.3489, 0.6967, 0.0837], ["H", "2i", 0.3609, 0.9042, 0.9478], ["H", "2i", 0.4679, 0.2195, 0.3959], ["C", "2i", 0.3409, 0.3938, 0.6075], ["C", "2i", 0.3581, 0.5504, 0.6691], ["C", "2i", 0.4816, 0.3425, 0.4407], ["O", "2i", 0.1084, 0.5684, 0.2243], ["O", "2i", 0.1454, 0.1112, 0.6552], ["O", "2i", 0.2026, 0.0796, 0.2992], ["O", "2i", 0.1996, 0.1686, 0.9173], ["O", "2i", 0.2183, 0.5919, 0.8348], ["O", "2i", 0.4336, 0.751, 0.9633], ["S", "2i", 0.1301, 0.2664, 0.7476]], "relaxed_in": "r²SCAN+rVV10", "starting_structure": "a measured one from the Crystallography Open Database"}, "ground_state": {"method": "r²SCAN+rVV10", "program": "dft", "energy_above_hull_meV_per_atom": 104, "band_gap_eV": 3.47, "magnetic_order": "none"}, "notes_on_the_results": {"notes": ["Spin–orbit coupling doesn't change the gap in r²SCAN on this structure, and so is taken not to change HSE06's.", "The remaining notes are on the crystal's structure and ground state.", "Its volume ends 6% smaller than in the measured structure from which it began. The calculation leaves out thermal and zero-point expansion."], "on_the_method": {"known_error": "In our tests on crystals other than halides to which it gave 4 to 6 eV, HSE06 missed 14 measured band gaps by 0.4 eV on average, nearly always too narrow, and 28 edges of absorption by as much, either way."}}, "run_times": {"this_property": ["HSE06 single point with band energies (34 atoms, 18 k-points, bands at 7 k-points): 21 s on 16 vCPUs (AMD EPYC).", "r²SCAN single point, 2 runs (34 atoms): 7 s (48 k-points) and 11 s (120 k-points) on 16 vCPUs (AMD EPYC).", "r²SCAN single point with band energies, 2 runs (34 atoms, 48 k-points): 12 s (bands at 67 k-points) and 17 s (bands at 155 k-points) on 16 vCPUs (AMD EPYC).", "r²SCAN+SOC single point with band energies (34 atoms, 48 k-points, with a search for the band edges over many further k-points): 21 s on 16 vCPUs (AMD EPYC).", "Together these used 24 vCPU-minutes.", "Of these, the runs added for a study of the band edges with spin–orbit coupling (methods run: r²SCAN, r²SCAN+SOC) used 18 vCPU-minutes.", "A calculation may also rest on runs that weren't added for it."]}}